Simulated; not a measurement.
{"compound": "Nb(C8H5F3NO)(OiPr)4", "formula": "C20H33F3NNbO5", "g_per_mol": 517.4, "ligands_with_charges_guessed_from_their_bond_lengths": {"C8H5F3NO": "[O-]C(=Cc1ccccn1)C(F)(F)F, bound by 1 N and 1 O", "OiPr": "CC(C)[O-], bound by 1 O"}, "crystal": "The start is a measured structure (at 170 K, Appel et al., 2012, doi:10.1039/c1dt11668a; COD 7017920). As it's used here, it's in P2_1/c and is made of molecules, with 4 C20H33F3NNbO5 in a primitive cell.", "method": "Plane-wave PAW DFT in VASP 6.6.1, at 520 eV, without spin–orbit coupling. rev-vdW-DF2 relaxed the crystal, with its cell and in its starting symmetry unless a mode at Γ proved clearly unstable, and the free molecule. r²SCAN-D4, r²SCAN+rVV10 and, in all but the dearest crystals, PBE0-D4 are single points on those structures. The compound is taken to stay this crystal and to evaporate whole: melting, other crystal forms, the loss of a ligand and decomposition weren't calculated, so a value doesn't show that it can be sublimed. Each molecule is in a cube that keeps it over 9 Å from its images, with a dipole correction. The crystal's k-mesh is 2×1×1 for its energies, in a primitive cell of 8.2×15.7×18.9 Å, and repeats over at least 10.5 Å for its relaxation. PBE0's exact exchange is cut off at 7 Å in both phases. No larger or smaller molecule was tried in the vapour. Its vibrations weren't calculated, so it has no vapour pressure, and the crystal's stability is untested.", "known_errors": ["In a check against measurements, rev-vdW-DF2 met our marks for enthalpies and temperatures, but missed our mark for changes between like compounds. They're mostly halides, carbonyls, cyclopentadienyls and β-diketonates, with no amide or alkoxide. Some vibrations, single points and gases' shapes were redone after its first scores.", "On 69 measured crystals the enthalpy's mean error was 13% in rev-vdW-DF2, 13% in r²SCAN-D4, 19% in r²SCAN+rVV10 and 11% in PBE0-D4, with biases of +8%, +3%, +17% and +3%. Part of that is the measurements', as two of one compound differ by 13% on average, in the 39 that have several. In rev-vdW-DF2 the change between 92 like pairs was off by 14 kJ/mol (81% of its mean size), with the right sign in 40 of the 53 changes of 10 kJ/mol or more.", "On 29, the kelvins at which a measured pressure is reached were off by 8%, 12%, 8% and 12%, in that order of methods, and the pressures by a mean 1.0, 1.6, 1.0 and 1.7 powers of ten. For the 16 metal-organics, hypothetical packings included, log10 of the calculated pressure over the measured one averaged +1.2, +1.9, +0.1 and +2.4, and 9 M(acac)3's entropies of sublimation were 12 to 20% too high, which r²SCAN+rVV10's high enthalpies offset.", "Hypothetical packings were off by 24% in 25 enthalpies and 15% in 6 temperatures, in rev-vdW-DF2. The worst temperature, ZrBr4's, was off by -44%.", "A second DFT program, our DFT code, repeated 44 early crystals' static energies on the same structures. It differed by a mean 1.5% in r²SCAN+rVV10, but was always lower in rev-vdW-DF2: by 4 to 7% for compounds with carbon, and by up to 18% for halides.", "In small crystals, 680 eV (six tested) or finer grids (five) moved the static energies by 0.6% at most. Another 3 Å on the least vacuum and the mesh's least repeat (eleven) moved them by up to 0.3%, or 2% in SbI3. A larger cell for the vibrations moved six crystals' entropies by up to 1.6%, and their lowest optical modes by up to 7%, but in 39 whose first cell had forces of over 0.04 eV/Å it moved the entropy by up to 6%, and in 17 of those a low mode by 10 to 58%. ", "For a random 30 early molecules of over 35 atoms, a longer search of the gas's shapes, from another seed, gained at most 0.6 kJ/mol (0.3% of the static energy). "], "spin": {"net_unpaired_electrons": "0", "about": "No other spin of the crystal's own molecule was calculated."}, "sublimation": [{"change": "Nb(C8H5F3NO)(OiPr)4, crystal → Nb(C8H5F3NO)(OiPr)4, gas", "static_energy_kJ_per_mol": {"rev-vdW-DF2": 139.2, "r²SCAN-D4": 124.0, "r²SCAN+rVV10": 146.1, "PBE0-D4": 118.0, "range": "28.1 kJ/mol, 21% of their mean size"}, "enthalpy_at_298_K_kJ_per_mol_guessed_as_2RT_less": {"rev-vdW-DF2": 134.2, "r²SCAN-D4": 119.0, "r²SCAN+rVV10": 141.2, "PBE0-D4": 113.0, "range": "28.2 kJ/mol, 22% of their mean size"}}], "parts_of_the_first_static_energy_kJ_per_mol": {"parting_the_rigid_molecules_in_rev-vdW-DF2": 148.6, "their_relaxing_in_the_gas_in_rev-vdW-DF2": -9.4, "the_D4_term_of_r²SCAN-D4": 82.4, "the_D4_term_of_PBE0-D4": 130.0}, "in_rev-vdW-DF2": {"mean_bonds_Å": {"measured": {"Nb–O": 1.924, "Nb–N": 2.387}, "relaxed_crystal": {"Nb–O": 1.951, "Nb–N": 2.388}, "gas": {"Nb–O": 1.95, "Nb–N": 2.377}}, "crystal": {"density_g_per_cm3": 1.426, "short_contacts_between_molecules_Å": {"F···H": 2.41, "C···H": 2.77, "O···H": 2.53, "Nb···C": 4.33}, "space_group": "P2_1/c", "hall_symbol": "-P 2ybc", "cell_Å_and_degrees": [8.16, 18.874, 17.381, 90.0, 115.831, 90.0], "fractional_sites": "Nb 0.6160 0.1220 0.7594; F 0.0492 0.2955 0.8955; F 0.1171 0.2244 0.0053; F 0.3036 0.2343 0.9453; O 0.8507 0.1693 0.8545; O 0.4410 0.0636 0.6716; O 0.6665 0.1751 0.6789; O 0.4641 0.1939 0.7712; O 0.6278 0.0600 0.8488; N 0.8519 0.0473 0.7589; C 0.0827 0.9569 0.7229; C 0.9013 0.9381 0.6996; C 0.1481 0.0196 0.7669; C 0.1097 0.1268 0.8367; C 0.7930 0.9845 0.7191; C 0.0317 0.0645 0.7858; C 0.0207 0.1711 0.8680; C 0.1244 0.2306 0.9284; C 0.1464 0.0956 0.5629; C 0.3243 0.9938 0.5424; C 0.7310 0.1864 0.5569; C 0.7617 0.2902 0.6547; C 0.5457 0.3155 0.8150; C 0.2251 0.2806 0.7124; C 0.7638 0.0726 0.0015; C 0.6849 0.9519 0.9290; C 0.3344 0.0671 0.5810; C 0.7808 0.2103 0.6481; C 0.4268 0.2661 0.7427; C 0.7504 0.0272 0.9264; H 0.1723 0.9226 0.7075; H 0.8438 0.8886 0.6663; H 0.2901 0.0353 0.7878; H 0.2530 0.1370 0.8536; H 0.6501 0.9725 0.7012; H 0.1572 0.1484 0.5915; H 0.0790 0.0598 0.5903; H 0.0609 0.1000 0.4936; H 0.4605 0.9737 0.5555; H 0.2590 0.9561 0.5689; H 0.2428 0.9959 0.4725; H 0.7491 0.1288 0.5546; H 0.8177 0.2130 0.5316; H 0.5881 0.1997 0.5154; H 0.7942 0.3053 0.7209; H 0.6213 0.3070 0.6127; H 0.8547 0.3186 0.6349; H 0.6902 0.3007 0.8397; H 0.5067 0.3125 0.8682; H 0.5287 0.3707 0.7918; H 0.1432 0.2444 0.6602; H 0.1922 0.3354 0.6884; H 0.1864 0.2735 0.7652; H 0.8128 0.1260 0.9968; H 0.8579 0.0486 0.0628; H 0.6286 0.0774 0.0009; H 0.6772 0.9211 0.8737; H 0.5481 0.9532 0.9273; H 0.7781 0.9246 0.9879; H 0.4031 0.1045 0.5551; H 0.9227 0.1945 0.6897; H 0.4617 0.2721 0.6882; H 0.8859 0.0249 0.9260"}, "gas": {"Nb(C8H5F3NO)(OiPr)4": {"search": "The learned potential OrbMol-v2 relaxed 56 shaken starts, with any groups turned, and no other isomer tried. DFT relaxed the shape that it has in the crystal's start, and the potential's lowest. The second ended lower, by 1.2 kJ/mol.", "ligand_atoms_at_bonding_distance": "Nb has 1 N and 5 O", "dipole_D": 4.49, "structure_Å": "Nb 0.303 0.501 -0.646; F 1.428 -3.244 2.275; F -0.664 -3.812 2.642; F 0.170 -3.933 0.614; O 0.554 -1.175 0.607; O -0.310 2.110 -1.490; O -1.205 -0.467 -1.309; O 1.566 -0.140 -1.909; O 1.625 1.314 0.479; N -1.100 1.074 1.186; C -2.967 2.020 3.046; C -2.313 2.907 2.184; C -2.644 0.677 2.990; C -1.297 -1.181 2.126; C -1.399 2.388 1.279; C -1.679 0.205 2.068; C -0.236 -1.740 1.467; C 0.164 -3.184 1.757; C -0.570 2.282 -3.873; C -1.861 3.778 -2.282; C -3.472 -1.210 -0.990; C -1.966 -2.172 -2.796; C 3.373 0.255 -3.435; C 3.403 -1.678 -1.784; C 3.369 0.369 1.851; C 2.443 2.701 2.254; C -1.262 2.397 -2.519; C -2.052 -1.602 -1.383; C 2.985 -0.236 -2.047; C 2.142 1.275 1.804; H -3.710 2.380 3.761; H -2.515 3.978 2.198; H -3.110 -0.040 3.668; H -1.842 -1.805 2.832; H -0.882 3.033 0.568; H -0.141 1.277 -4.000; H 0.244 3.021 -3.947; H -1.287 2.466 -4.689; H -2.372 3.823 -1.308; H -1.070 4.544 -2.299; H -2.596 4.018 -3.065; H -3.492 -0.789 0.026; H -4.136 -2.088 -1.015; H -3.864 -0.455 -1.690; H -2.570 -3.088 -2.881; H -0.922 -2.414 -3.045; H -2.338 -1.435 -3.525; H 3.032 1.290 -3.588; H 2.912 -0.383 -4.206; H 4.466 0.224 -3.563; H 3.064 -2.002 -0.789; H 4.498 -1.777 -1.835; H 2.954 -2.345 -2.537; H 3.110 -0.642 1.509; H 3.756 0.302 2.880; H 4.164 0.774 1.204; H 1.537 3.322 2.204; H 3.208 3.150 1.601; H 2.815 2.708 3.290; H -2.059 1.628 -2.453; H -1.672 -2.360 -0.670; H 3.438 0.426 -1.281; H 1.357 0.845 2.460"}}}, "run_times": ["r²SCAN single point on a molecule, to choose its spin, in VASP (63 atoms): 69 s on 16 vCPUs (AMD EPYC).", "rev-vdW-DF2 relaxation of a crystal and its cell in VASP (252 atoms): 4,403 s on 32 vCPUs (AMD EPYC).", "single points on a crystal, up to r²SCAN+rVV10, in VASP (252 atoms): 917 s on 32 vCPUs (AMD EPYC).", "single points on a crystal, up to PBE0, in VASP (252 atoms): 3,469 s on 32 vCPUs (AMD EPYC).", "rev-vdW-DF2 single point on a molecule in its crystal's shape, in VASP (63 atoms): 202 s on 16 vCPUs (AMD EPYC).", "a search of a molecule's shapes, with the learned potential OrbMol-v2 (63 atoms): 589 s on 8 vCPUs (AMD EPYC).", "rev-vdW-DF2 relaxation of a molecule in VASP, 2 runs (63 atoms): 2,590 to 3,236 s each on 16 vCPUs (AMD EPYC).", "single points on a molecule, up to r²SCAN+rVV10, in VASP (63 atoms): 779 s on 16 vCPUs (AMD EPYC).", "single points on a molecule, up to PBE0, in VASP (63 atoms): 708 s on 16 vCPUs (AMD EPYC)."]}